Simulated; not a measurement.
{"formula": "La3Mg2In3", "space_group": "Immm", "property": "Bader charges", "method": {"name": "r²SCAN, with Bader's analysis of the density", "program": "our DFT code", "known_error": "In our tests on over 100 crystals, our DFT code's and VASP's mean charges of an element differed by 0.01 e in the median, and by about 0.3 e at most, in perchlorates, where our DFT code's match a calculation with all the electrons."}, "notes": ["Sites are numbered by element in the order of the structure's list, and are given only where an element's atoms differ by 0.05 e or more.", "A Bader charge is not an oxidation state: in a salt it's usually smaller, and in an alloy it also counts how the atoms share the space.", "Our own script averages the atoms' charges, and gives any maximum of the density on a bond between two like atoms of a non-metal or metalloid to those atoms.", "Electrons between the atoms, as in an electride, count as an atom's unless the density has a maximum there."], "caution": "The crystal's structure or ground state is in some doubt; see the notes after the results.", "values": {"mean_charges_e": {"La": 1.0, "Mg": 1.03, "In": -1.69}, "charges_of_unlike_sites_e": {"La1": 1.06, "La2": 0.97, "In1": -1.09, "In2": -1.99}, "mean_basin_volumes_Å3": {"La": 27.1, "Mg": 11.7, "In": 40.1}}, "structure": {"cell": {"a": 4.716, "b": 5.093, "c": 18.727}, "sites": [["La", "2a", 0, 0, 0], ["La", "4j", 0.5, 0, 0.3685], ["Mg", "4i", 0, 0, 0.2448], ["In", "2c", 0.5, 0.5, 0], ["In", "4j", 0.5, 0, 0.1451]], "relaxed_in": "r²SCAN", "starting_structure": "a calculated one from the Alexandria database"}, "ground_state": {"method": "r²SCAN", "program": "our DFT code", "energy_above_hull_meV_per_atom": 116, "magnetic_order": "antiferromagnetic"}, "notes_on_the_results": {"notes": ["The remaining notes are on the crystal's structure and ground state.", "DFT often gives a metal weak moments that the real one lacks, so this one's may not be real."]}, "run_times": {"this_property": ["Our DFT code, r²SCAN single point with Bader charges (16 atoms, 196 k-points, spin-polarised): 64 s on 16 vCPUs (Intel Xeon)."]}}